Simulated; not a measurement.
{"material": "amorphous SiO₂/largely crystalline HfO₂ with an oxide layer of 75% Al and 25% Y", "family": "dipole layers between amorphous silica and largely crystalline hafnia", "design": {"dopant": "Al", "codopant": "Y", "share": 25}, "added_cations_1e14_per_cm2": {"Al": 5.44, "Y": 1.81}, "method": "Learned potentials made this structure. NEP89 quenched the two films, and PET-MAD relaxed them, and then, with every mass set to 25 u, melted the middle of the stack at 5000 K, held it at 3200 K for 4.5 ps, cooled it to 1400 K in 9 ps and then to 100 K, and relaxed it. r²SCAN at 500 eV (PAW, Γ point, dipole correction) then relaxed it for up to 12 steps, towards 0.12 eV/Å. Atoms tagged 0 stayed where the potentials put them, and those tagged 2 moved as one body. The undoped stacks' and crystalline oxides' values were calculated beforehand in the DFT code, with the same PAW files. A threshold shift is the vacuum step of a blank, which is the same stack with a layer of HfO₂, less this stack's.", "check_against_measurements": "This method missed its check: for six elements, differences between mean shifts were 0.32 V off, where 0.25 was allowed and predicting no change gives 0.44. That supports a large change's direction, and not its size. The other quantities are unchecked. Measured with Al alone, in other stacks: +40 mV for each 10¹⁴/cm² (Suarez-Segovia et al., IEEE Electron Device Letters), and +0.12 V for 0.56 nm of its oxide (Zheng et al., IEEE Transactions on Electron Devices, 2022). Measured with Y alone, in other stacks: −0.14 V for 0.1 nm of its oxide, and −0.22 V for 0.7 nm (Zheng et al., IEEE Transactions on Electron Devices, 2022).", "limits": "There is no silicon channel, gate metal or fixed charge, and the layer was put at the interface by hand. The potentials have no explicit long-range electrostatics. PET-MAD's energies favour large dipoles more than r²SCAN's do, so it probably exaggerates differences between layers. The slab's free faces can set its gap. The melt's height is fixed by an assumed volume for each oxide, which the added thickness mostly repeats.", "note": "This is one small glass. Its step scatters from glass to glass by 0.6 to 1.2 V, depending on the layer, so only the mean of many is a prediction. A state's shares are as the DFT code divides it among the atoms, and another division would give other shares.", "zero_of_the_shifts": "The blank only adds HfO₂ to HfO₂, which should shift nothing, yet its vacuum step lies 0.26 ± 0.05 V from that of the stack with no layer, for an unknown cause. So the zero of these shifts is unsure by about that much, and those from the blank were mostly more negative than the measured ones. This layer's mean shift is negative from the blank and positive from the stack with no layer, so the calculation doesn't show which way it moves a threshold.", "threshold_shift_of_all_cells_V": {"mean": -0.074, "standard_error": 0.081, "cells": 128, "mean_from_the_stack_with_no_layer": 0.19}, "r2SCAN": {"vacuum_step_hafnia_less_silica_eV": -1.425, "slab_gap_eV": 4.273, "highest_filled_state_shares": {"O": 0.96, "Si": 0.0, "Hf": 0.04, "Y": 0.0, "Al": 0.0}, "lowest_empty_state_shares": {"O": 0.48, "Si": 0.01, "Hf": 0.48, "Y": 0.02, "Al": 0.02}, "threshold_shift_V": -0.22, "largest_force_left_eV_per_angstrom": 1.083, "dopants": {"Al": {"effective_coordination_number": 4.36, "oxygen_bond_angstrom": 1.81, "share_of_its_oxygens_on_Si": 0.25, "share_of_its_oxygens_on_Hf": 0.79}, "Y": {"effective_coordination_number": 4.15, "oxygen_bond_angstrom": 2.199, "share_of_its_oxygens_on_Si": 0.78, "share_of_its_oxygens_on_Hf": 0.44}}, "Si_O_Si_bridges": 40, "oxygens_on_one_Si": 16, "O_O_bonds": 0}, "structure_from_the_learned_potentials": {"cell_angstrom": [10.5, 10.5, 29.0], "elements": "O O O O O O Si Si Si O O O Si O Si Si Si Si O O O O O Si O O O Si O O Si O O O Si O O O Si O O Si O O O O O Si Si O Si O O O O O Si O O Si O Si O Si Si Si O O Si O O O O Hf Hf O Hf Hf O O Hf O O O Hf O O O O O O O Hf O Hf O O O O O Hf Hf O O O Hf Hf Hf O Hf O Hf O O O Hf O Hf O O O O O Hf O O O O O Hf O O Hf O Hf O O O Hf O O Hf Hf O O O Y O Al O O Y O O Al Al O Al O O O Al O Al", "tags": "11001100000011010001100001110101101101101100000100001011100001010101011112222112122221212122212121222122211211112112121221211112221211111111221211111111111111111111", "positions_angstrom": [[10.269, 5.449, 13.169], [0.455, 8.916, 15.044], [2.245, 6.961, 6.264], [9.739, 0.756, 5.477], [0.386, 3.85, 11.107], [7.24, 9.881, 10.197], [4.377, 3.445, 7.045], [8.325, 4.834, 6.826], [2.793, 5.748, 7.192], [3.972, 4.904, 6.413], [1.731, 2.239, 9.115], [9.006, 8.667, 5.805], [4.231, 9.71, 15.705], [4.653, 0.779, 15.952], [6.05, 4.673, 9.054], [7.744, 9.334, 11.615], [5.438, 9.182, 6.882], [8.047, 7.608, 6.602], [8.058, 1.578, 7.248], [0.516, 1.327, 11.252], [4.001, 7.934, 10.785], [2.16, 9.079, 8.015], [0.265, 2.458, 7.054], [9.608, 6.411, 8.836], [4.755, 3.789, 8.606], [6.946, 3.775, 10.032], [1.142, 4.946, 15.429], [0.236, 10.274, 11.495], [3.973, 8.956, 6.206], [1.574, 1.793, 15.921], [6.451, 1.424, 7.126], [7.227, 1.872, 11.905], [3.42, 3.391, 14.023], [10.213, 9.863, 7.684], [9.716, 4.884, 11.677], [3.242, 5.501, 11.078], [1.187, 9.284, 5.607], [5.548, 6.02, 9.765], [4.022, 2.723, 12.641], [9.506, 5.06, 7.938], [9.546, 5.966, 10.437], [10.139, 5.236, 14.828], [5.422, 9.258, 8.525], [1.712, 4.614, 7.664], [3.032, 2.526, 6.932], [6.487, 8.022, 6.475], [5.645, 2.652, 6.414], [3.977, 6.492, 10.037], [9.346, 2.083, 6.388], [3.34, 6.514, 8.505], [2.411, 8.58, 6.479], [6.914, 4.845, 7.672], [9.031, 1.226, 16.044], [8.411, 7.38, 8.211], [0.646, 9.45, 10.17], [9.225, 9.949, 11.935], [1.382, 2.592, 10.715], [0.404, 7.352, 8.608], [8.251, 6.157, 5.889], [1.647, 2.975, 7.686], [6.047, 0.08, 6.322], [1.63, 8.901, 14.015], [5.942, 1.275, 8.659], [6.942, 3.407, 11.588], [10.173, 9.781, 6.063], [5.82, 10.428, 9.55], [8.738, 3.546, 5.904], [4.723, 0.227, 10.65], [0.667, 8.96, 8.628], [5.368, 3.609, 12.206], [1.352, 9.865, 12.661], [2.795, 2.655, 11.559], [1.821, 4.176, 19.767], [2.066, 4.443, 21.99], [9.063, 4.437, 21.996], [0.314, 0.301, 21.699], [0.319, 7.026, 23.092], [5.342, 0.566, 18.26], [3.538, 1.437, 17.958], [7.317, 5.552, 21.712], [6.763, 7.801, 13.825], [7.317, 0.303, 21.706], [5.568, 5.882, 23.523], [0.298, 3.023, 21.508], [3.815, 1.773, 23.091], [7.126, 6.954, 19.039], [2.064, 0.633, 23.509], [1.796, 1.624, 19.957], [5.562, 3.071, 23.476], [6.893, 9.811, 17.519], [2.074, 8.326, 23.455], [3.833, 8.275, 21.503], [0.31, 1.774, 23.091], [5.748, 9.642, 19.726], [3.824, 7.028, 23.091], [3.377, 6.782, 18.567], [9.069, 8.324, 23.469], [3.842, 9.206, 17.218], [2.07, 5.886, 23.515], [2.057, 3.073, 23.458], [5.569, 9.688, 21.987], [7.596, 10.34, 15.723], [9.065, 0.628, 23.516], [3.818, 0.303, 21.697], [5.574, 8.324, 23.466], [7.206, 3.222, 19.272], [0.519, 0.126, 19.334], [5.568, 4.437, 21.999], [8.244, 8.815, 14.823], [3.349, 2.762, 19.431], [7.148, 6.358, 15.23], [3.364, 2.436, 15.986], [5.56, 0.628, 23.514], [5.412, 1.986, 19.644], [5.814, 3.871, 15.507], [7.313, 1.774, 23.098], [10.44, 1.954, 18.364], [9.064, 9.687, 21.989], [2.035, 9.365, 19.585], [9.072, 5.881, 23.52], [3.823, 3.024, 21.51], [8.922, 8.057, 17.642], [3.821, 5.55, 21.707], [7.547, 3.019, 15.913], [5.727, 6.079, 17.164], [5.611, 4.503, 19.751], [3.209, 3.878, 17.473], [9.056, 3.071, 23.474], [7.311, 3.021, 21.513], [2.067, 9.692, 21.983], [9.157, 9.923, 19.86], [0.315, 5.549, 21.706], [5.239, 6.289, 18.992], [0.321, 10.038, 17.412], [2.338, 5.652, 16.891], [9.115, 3.795, 19.866], [5.225, 6.447, 13.693], [9.71, 6.492, 15.847], [7.934, 6.325, 17.049], [7.808, 4.374, 17.612], [0.313, 8.274, 21.506], [7.321, 7.028, 23.098], [7.596, 8.874, 19.194], [7.323, 8.272, 21.508], [6.566, 9.811, 12.741], [9.055, 4.066, 15.133], [3.706, 9.569, 11.982], [1.386, 7.5, 17.277], [2.622, 8.373, 18.257], [3.044, 9.617, 14.584], [5.602, 9.07, 15.109], [3.179, 5.709, 13.185], [8.245, 4.281, 12.113], [7.695, 7.777, 12.049], [5.439, 5.617, 15.373], [10.405, 8.256, 16.583], [6.893, 1.958, 17.649], [0.134, 1.21, 16.721], [2.176, 7.562, 13.362], [6.925, 1.412, 14.647], [4.525, 1.225, 13.049], [6.281, 1.031, 13.057], [3.658, 5.938, 15.582], [0.334, 3.113, 19.707]]}, "structure_after_r2SCAN": {"cell_angstrom": [10.5, 10.5, 29.0], "elements": "O O O O O O Si Si Si O O O Si O Si Si Si Si O O O O O Si O O O Si O O Si O O O Si O O O Si O O Si O O O O O Si Si O Si O O O O O Si O O Si O Si O Si Si Si O O Si O O O O Hf Hf O Hf Hf O O Hf O O O Hf O O O O O O O Hf O Hf O O O O O Hf Hf O O O Hf Hf Hf O Hf O Hf O O O Hf O Hf O O O O O Hf O O O O O Hf O O Hf O Hf O O O Hf O O Hf Hf O O O Y O Al O O Y O O Al Al O Al O O O Al O Al", "tags": "11001100000011010001100001110101101101101100000100001011100001010101011112222112122221212122212121222122211211112112121221211112221211111111221211111111111111111111", "positions_angstrom": [[10.36, 5.431, 12.97], [0.131, 8.704, 14.509], [2.245, 6.961, 6.264], [9.739, 0.756, 5.477], [0.401, 3.883, 10.957], [7.454, 9.812, 10.063], [4.377, 3.445, 7.045], [8.325, 4.834, 6.826], [2.793, 5.748, 7.192], [3.972, 4.904, 6.413], [1.731, 2.239, 9.115], [9.006, 8.667, 5.805], [4.171, 9.555, 15.322], [4.901, 0.533, 15.512], [6.05, 4.673, 9.054], [7.857, 9.214, 11.508], [5.438, 9.182, 6.882], [8.047, 7.608, 6.602], [8.058, 1.578, 7.248], [0.291, 1.394, 11.116], [4.007, 7.934, 10.687], [2.16, 9.079, 8.015], [0.265, 2.458, 7.054], [9.608, 6.411, 8.836], [4.755, 3.789, 8.606], [7.095, 3.798, 9.877], [1.169, 4.874, 15.144], [0.248, 10.328, 11.403], [3.973, 8.956, 6.206], [1.727, 1.809, 15.282], [6.451, 1.424, 7.126], [7.342, 1.745, 11.515], [3.351, 3.559, 13.638], [10.213, 9.863, 7.684], [9.72, 4.848, 11.558], [3.071, 5.495, 11.025], [1.187, 9.284, 5.607], [5.498, 5.942, 9.856], [4.002, 2.766, 12.39], [9.506, 5.06, 7.938], [9.513, 5.99, 10.41], [10.16, 5.053, 14.591], [5.422, 9.258, 8.525], [1.712, 4.614, 7.664], [3.032, 2.526, 6.932], [6.487, 8.022, 6.475], [5.645, 2.652, 6.414], [3.924, 6.447, 10.047], [9.346, 2.083, 6.388], [3.34, 6.514, 8.505], [2.411, 8.58, 6.479], [6.914, 4.845, 7.672], [9.251, 0.805, 15.197], [8.411, 7.38, 8.211], [0.811, 9.512, 10.135], [9.37, 9.676, 11.849], [1.307, 2.574, 10.647], [0.404, 7.352, 8.608], [8.251, 6.157, 5.889], [1.647, 2.975, 7.686], [6.047, 0.08, 6.322], [1.517, 9.017, 13.808], [5.942, 1.275, 8.659], [7.053, 3.29, 11.378], [10.173, 9.781, 6.063], [6.011, 10.386, 9.534], [8.738, 3.546, 5.904], [5.194, 0.153, 10.912], [0.667, 8.96, 8.628], [5.451, 3.421, 11.913], [1.38, 10.096, 12.556], [2.76, 2.509, 11.372], [1.852, 4.379, 18.822], [2.21, 4.636, 21.267], [9.207, 4.63, 21.273], [0.458, 0.495, 20.975], [0.463, 7.22, 22.368], [5.555, 0.64, 17.601], [3.648, 1.339, 17.38], [7.461, 5.746, 20.988], [6.448, 7.385, 13.402], [7.461, 0.496, 20.982], [5.712, 6.076, 22.799], [0.442, 3.217, 20.784], [3.959, 1.967, 22.368], [7.128, 7.142, 18.35], [2.208, 0.827, 22.785], [1.843, 1.854, 19.236], [5.707, 3.264, 22.752], [7.066, 9.924, 16.804], [2.218, 8.52, 22.731], [3.977, 8.469, 20.78], [0.454, 1.968, 22.367], [5.909, 9.812, 19.074], [3.968, 7.222, 22.367], [3.352, 6.771, 18.212], [9.214, 8.517, 22.745], [4.041, 9.018, 16.852], [2.214, 6.08, 22.791], [2.201, 3.267, 22.734], [5.713, 9.882, 21.263], [7.654, 10.294, 14.904], [9.21, 0.822, 22.793], [3.962, 0.496, 20.973], [5.718, 8.518, 22.743], [7.348, 3.41, 18.558], [0.642, 0.286, 18.654], [5.713, 4.631, 21.276], [7.652, 8.176, 14.858], [3.51, 2.814, 18.703], [7.045, 5.73, 14.55], [3.58, 2.316, 15.407], [5.704, 0.822, 22.791], [5.543, 2.183, 18.874], [5.5, 3.611, 15.208], [7.457, 1.968, 22.375], [10.493, 2.025, 17.602], [9.209, 9.881, 21.266], [2.159, 9.543, 19.014], [9.216, 6.074, 22.797], [3.967, 3.218, 20.787], [9.051, 8.129, 17.161], [3.965, 5.744, 20.983], [7.447, 3.108, 15.338], [5.672, 6.258, 16.517], [5.73, 4.696, 19.084], [3.364, 3.771, 16.882], [9.2, 3.265, 22.751], [7.455, 3.215, 20.79], [2.211, 9.886, 21.26], [9.289, 10.106, 19.168], [0.459, 5.743, 20.982], [5.28, 6.464, 18.371], [0.553, 10.069, 16.787], [2.254, 5.528, 16.76], [9.269, 3.96, 19.124], [4.935, 6.079, 13.31], [9.643, 6.293, 15.503], [7.829, 6.582, 16.315], [7.69, 4.563, 16.955], [0.457, 8.467, 20.782], [7.465, 7.222, 22.374], [7.749, 9.008, 18.518], [7.467, 8.466, 20.785], [6.996, 9.866, 12.777], [9.257, 3.736, 14.752], [3.621, 9.505, 11.857], [1.426, 7.51, 16.86], [2.683, 8.37, 17.821], [2.677, 9.766, 14.679], [5.027, 8.743, 14.177], [2.724, 5.7, 13.132], [8.292, 4.182, 12.02], [7.572, 7.666, 11.76], [5.204, 5.358, 14.979], [10.508, 8.353, 16.228], [7.218, 2.01, 17.035], [0.261, 1.214, 15.99], [2.246, 7.81, 13.106], [6.915, 1.537, 14.118], [4.424, 1.297, 13.0], [6.161, 0.957, 12.514], [3.505, 5.883, 15.35], [0.441, 3.225, 18.936]]}, "run_times": ["melt and quench of 2 cells with the learned potential PET-MAD, 64 runs (164 atoms): 2,008 to 5,995 s each on 4 vCPUs (AMD EPYC, Intel Xeon).", "r²SCAN relaxation, 128 runs (164 atoms): 88 to 833 s each on 16 vCPUs (AMD EPYC, Intel Xeon).", "HSE06 single point, 4 runs (164 atoms): 411 to 614 s each on 16 vCPUs (AMD EPYC)."]}